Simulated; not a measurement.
{"formula": "Sr2Au2Ga3", "space_group": "C2/m", "property": "Bader charges", "method": {"name": "r²SCAN, with Bader's analysis of the density", "program": "our DFT code", "known_error": "In our tests on over 100 crystals, our DFT code's and VASP's mean charges of an element differed by 0.01 e in the median, and by about 0.3 e at most, in perchlorates, where our DFT code's match a calculation with all the electrons."}, "notes": ["Sites are numbered by element in the order of the structure's list, and are given only where an element's atoms differ by 0.05 e or more.", "A Bader charge is not an oxidation state: in a salt it's usually smaller, and in an alloy it also counts how the atoms share the space.", "Our own script averages the atoms' charges, and gives any maximum of the density on a bond between two like atoms of a non-metal or metalloid to those atoms.", "Electrons between the atoms, as in an electride, count as an atom's unless the density has a maximum there.", "The values leave out spin–orbit coupling."], "structure": {"cell": {"a": 11.683, "b": 4.416, "c": 6.798, "beta": 100.54}, "sites": [["Sr", "4i", 0.324, 0, 0.269], ["Au", "4i", 0.4018, 0, 0.8058], ["Ga", "2a", 0, 0, 0], ["Ga", "4i", 0.0676, 0, 0.3797]], "relaxed_in": "r²SCAN", "starting_structure": "a calculated one from the Alexandria database"}, "values": {"mean_charges_e": {"Sr": 1.42, "Au": -1.17, "Ga": -0.17}, "charges_of_unlike_sites_e": {"Ga1": -0.01, "Ga2": -0.24}, "mean_basin_volumes_Å3": {"Sr": 20.7, "Au": 31.8, "Ga": 22.4}}, "ground_state": {"method": "r²SCAN", "program": "our DFT code", "energy_above_hull_meV_per_atom": 83, "magnetic_order": "none"}, "run_times": {"this_property": ["Our DFT code, r²SCAN single point with Bader charges (7 atoms, 576 k-points): 12 s on 16 vCPUs (Intel Xeon)."]}}